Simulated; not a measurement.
{"formula": "SrSi7P10", "space_group": "P1", "property": "piezoelectric response", "method": {"name": "r²SCAN, from the Berry phases and stresses of strained cells, the Born charges and the vibrations at Γ, at 0 K", "program": "dft", "known_error": "In our tests of r²SCAN on three crystals like wurtzite, d₃₃ was 2 to 20% from the measured one, and a soft crystal's coefficients, or those whose electrons' and atoms' parts largely cancel, can be much further off."}, "notes": ["The coefficients are the independent ones of one domain, in Voigt's notation, with x along a and y in the plane of a and b. e is for a held strain, and d for a free crystal."], "structure": {"cell": {"a": 6.185, "b": 8.095, "c": 8.193, "alpha": 106.77, "beta": 99.14, "gamma": 105.19}, "sites": [["Sr", "1a", -0.0001, 0.0031, 0.0009], ["Si", "1a", 0.0431, 0.8233, 0.4481], ["Si", "1a", 0.2342, 0.5837, 0.0865], ["Si", "1a", 0.4197, 0.2963, 0.7406], ["Si", "1a", 0.4875, 0.6384, 0.5226], ["Si", "1a", 0.5702, 0.0096, 0.363], ["Si", "1a", 0.6662, 0.3803, 0.1713], ["Si", "1a", 0.9501, 0.4617, 0.6196], ["P", "1a", 0.1027, 0.3513, 0.8182], ["P", "1a", 0.2136, 0.7252, 0.6468], ["P", "1a", 0.28, 0.092, 0.4569], ["P", "1a", 0.3508, 0.4269, 0.2509], ["P", "1a", 0.443, 0.8462, 0.081], ["P", "1a", 0.5452, 0.1608, 0.9139], ["P", "1a", 0.6722, 0.5546, 0.7285], ["P", "1a", 0.7579, 0.9046, 0.5586], ["P", "1a", 0.8392, 0.2518, 0.3473], ["P", "1a", 0.9161, 0.6389, 0.1644]], "relaxed_in": "r²SCAN", "starting_structure": "a calculated one from the Open Quantum Materials Database"}, "values": {"largest_longitudinal_e_C_per_m2": 0.52, "largest_longitudinal_d_pC_per_N": 5.9, "largest_shear_d_pC_per_N": 14.9, "size_of_hydrostatic_d_pC_per_N": 2.1, "largest_longitudinal_g_mV_m_per_N": 40.4, "largest_thickness_coupling_k2_percent": 1.4, "largest_shear_thickness_coupling_k2_percent": 2.8, "largest_clamped_film_e31f_C_per_m2": 0.53, "largest_harvesting_figure_GPa": 1.9, "e_C_per_m2": {"e11": 0.16, "e12": 0.3, "e13": -0.18, "e14": -0.05, "e15": 0.28, "e16": -0.02, "e21": 0.04, "e22": 0.31, "e23": -0.04, "e24": 0.1, "e25": -0.02, "e26": 0.24, "e31": 0.11, "e32": 0.14, "e33": -0.36, "e34": -0.12, "e35": -0.04, "e36": -0.16}, "d_pC_per_N": {"d11": 1.8, "d12": 3.4, "d13": -4.6, "d14": 2.1, "d15": 12.6, "d16": -1.4, "d21": 0.2, "d22": 2.6, "d23": -0.9, "d24": 2.2, "d25": 0.8, "d26": 4.9, "d31": 0.4, "d32": 3.6, "d33": -4.9, "d34": -1.2, "d35": -1.6, "d36": -6.8}}, "ground_state": {"method": "r²SCAN", "program": "dft", "energy_above_hull_meV_per_atom": 0, "magnetic_order": "none"}, "notes_on_the_results": {"notes": ["Elastic constants, with the atoms free and no field: C₁₁ = 138, C₁₂ = 30.0, C₁₃ = 21.8, C₂₂ = 108, C₂₃ = 35.1, C₃₃ = 111, C₄₄ = 42.7, C₅₅ = 26.9 and C₆₆ = 38.7 GPa, among others.", "The longitudinal e is largest in size along (x, y, z) = (0.46, 0.88, 0.09), at +0.52 C/m². Of that, −0.42 comes from the electrons with the atoms held, and +0.94 from the atoms' shifts.", "A plate's most nearly longitudinal thickness vibration has a coupling k² of up to 1.4%, with the plate's normal along (x, y, z) = (0.43, 0.89, 0.14). Along it, the static permittivity with the cell held is 17.5, and the stiffness against stretching is 122 GPa. A shear thickness vibration's k² is up to 2.8%, with the normal along (x, y, z) = (0.98, 0.11, −0.16). Its motion is along (x, y, z) = (0.13, 0.10, 0.99), with an e of 0.31 C/m² in size and a stiffness at zero field of 21.7 GPa. The static permittivity along that normal is 17.0.", "In a film that its substrate holds in the plane, the transverse coefficient e₃₁,f, which is the charge on its faces for a stretch in the plane, is up to 0.53 C/m² in size, with the film's normal along (x, y, z) = (0.95, 0.11, 0.30). With that normal, e₃₁,f is −0.53 C/m² for a stretch along (x, y, z) = (−0.31, 0.07, 0.95), against +0.26 for one across that. Of the −0.53, +0.28 comes from the electrons with the atoms held, and −0.81 from the atoms' shifts. The harvesting figure e₃₁,f²/ε is up to 1.9 GPa, with the normal along (x, y, z) = (0.95, 0.05, 0.31), where the film's relative permittivity is 16.5.", "In size, the largest longitudinal d is 5.9 pC/N, along (x, y, z) = (0.78, −0.51, 0.36). The largest voltage coefficient g of a plate with electrodes on its faces, which is d over the free crystal's permittivity, both along its normal, is 40.4 mV m/N, along (x, y, z) = (0.78, −0.51, 0.35). The largest shear coefficient of any cut is 14.9 pC/N in size, with the field along (x, y, z) = (0.84, 0.24, 0.49), and the shear in the plane normal to the field. The hydrostatic coefficient, which is the polarisation that an equal pressure on all sides gives, is 2.1 pC/N in size.", "The remaining notes are on the crystal's structure and ground state.", "At its size, the gap in r²SCAN is typically 20 to 40% too narrow, by our tests, and can be under half the real one."]}, "run_times": {"this_property": ["r²SCAN DFPT Γ-point phonons, permittivity and Born charges with their ground state (18 atoms, 80 k-points, further k-points of its own for the field's response): 3.3 min on 16 vCPUs (AMD EPYC).", "r²SCAN single point with Berry-phase polarisation, 13 runs (18 atoms, 96 k-points): 30 to 67 s each on 16 vCPUs, summing to 8.8 min.", "Together these used 3.2 vCPU-hours."]}}